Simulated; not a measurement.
{"formula": "Ag4CdGe2S7", "space_group": "Cc", "property": "refractive index and optical absorption", "method": {"name": "r²SCAN by independent particles, moved to HSE06's gap, without excitons, local fields, phonons or spin–orbit coupling", "program": "dft", "known_error": "In our tests on 54 crystals with direct gaps over 1.2 eV, it missed the refractive index measured below the gap by 3% on average, while Abbe numbers were about a quarter too high, and absorption near the edge was often only half the measured."}, "notes": ["The onsets share the error of HSE06's gap. In our tests on 80 compounds of Cu or Ag, HSE06 missed the measured gap by 0.35 eV on average, and was usually too narrow.", "The remaining notes are on the crystal's structure and ground state.", "r²SCAN puts Cu's and Ag's filled d levels too high, so such a compound's gap is typically 0.6 to 1.1 eV too narrow, and can close."], "caution": "Some of these results are doubtful; see the notes after them.", "values": {"refractive_index_at_long_wavelengths": 2.5, "electronic_permittivity": 6.25, "refractive_index_at_589_nm": 2.81, "refractive_index_at_589_nm_by_polarisation": {"along b": 2.75, "at 36° from a": 2.78, "at 39° from c": 2.88}, "birefringence_at_long_wavelengths": 0.062, "birefringence_at_589_nm": 0.135, "abbe_number": null, "onset_of_direct_absorption_at_1_per_μm_eV": 1.96, "onset_above_band_gap_eV": 0.11, "onset_of_direct_absorption_at_10_per_μm_eV": 2.94, "direct_absorption_at_589_nm_per_μm": 3.2, "efficiency_of_an_ideal_solar_cell_0.5_μm_thick_by_direct_absorption_percent": 22.0}, "structure": {"cell": {"a": 17.572, "b": 6.835, "c": 10.584, "beta": 93.32}, "sites": [["Ag", "4a", 0, 0.118, 0], ["Ag", "4a", 0.0673, 0.2994, 0.3559], ["Ag", "4a", 0.2172, 0.3154, 0.075], ["Ag", "4a", 0.2752, 0.1696, 0.4548], ["Cd", "4a", 0.4269, 0.1694, 0.1663], ["Ge", "4a", 0.1375, 0.1798, 0.7113], ["Ge", "4a", 0.3484, 0.3284, 0.7854], ["S", "4a", 0.0455, 0.3249, 0.8144], ["S", "4a", 0.1092, 0.1254, 0.1665], ["S", "4a", 0.1634, 0.3412, 0.5412], ["S", "4a", 0.2438, 0.1728, 0.8575], ["S", "4a", 0.3178, 0.3588, 0.2559], ["S", "4a", 0.3892, 0.1855, 0.6134], ["S", "4a", 0.4391, 0.2927, 0.9386]], "relaxed_in": "r²SCAN", "starting_structure": "a calculated one from the Materials Project"}, "ground_state": {"method": "r²SCAN", "program": "dft", "energy_above_hull_meV_per_atom": 2, "magnetic_order": "none"}, "notes_on_the_results": {"notes": ["Every transition is moved up by 0.68 eV, which makes the least direct gap 1.91 eV, as in HSE06. The band gap in HSE06 is 1.85 eV, and without phonons nothing is absorbed between the two.", "The transition across r²SCAN's least direct gap, at Γ, is allowed: its Kane energy 2|p|²/m is 1.9 eV, as a mean over polarisations. Another strong transition lies only 0.07 eV higher, and isn't counted.", "Some polarisation reaches 1 per μm at 1.92 eV, and at 2.01 eV all of them do, a spread of 0.09 eV.", "Up to 9 eV, the mean ε₂, smoothed, has a peak of 7.0 at 6.9 eV.", "Light of 589 nm lies above the direct gap, so the index there is the real part of a complex one, which we haven't tested and which can change fast with the wavelength. The mean index rises by 0.0503 from 656 to 486 nm, for an Abbe number of 35.9, which doesn't count, since the crystal absorbs at or near those wavelengths.", "Sunlight (AM1.5G) offers 18.2 mA/cm² above the band gap of 1.85 eV, of which a film 500 nm thick on a mirror, with no reflection at its front, absorbs 15.5. With only the radiative loss of a perfect absorber with that gap, a film's efficiency would be 22.0%."]}, "run_times": {"this_property": ["HSE06 single point with band energies (28 atoms, 30 k-points, bands at 2 k-points): 5.2 min on 32 vCPUs (AMD EPYC).", "r²SCAN single point with independent-particle optics, 2 runs (28 atoms, 30 k-points): 17 s (1 k-point for the optics, 41 empty bands) and 12 min (118 empty bands) on 16 vCPUs (AMD EPYC).", "Together these used 6.0 vCPU-hours."]}}